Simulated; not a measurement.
{"formula": "Fe3PtAs8", "space_group": "P2/m", "property": "electric field gradients and quadrupole couplings", "method": {"name": "r²SCAN", "program": "dft", "known_error": "These runs use the DFT code's usual PAW data, as the ground state did."}, "notes": ["The gradients are for atoms at rest. Vzz is the tensor's principal value of largest size. A coupling is the size of eQVzz/h, for the isotope's tabulated quadrupole moment Q (Stone, IAEA, INDC(NDS)-0833, 2021). A site's number counts its element's sites in the structure's order.", "Spin–orbit coupling is left out, which can move the gradients at and beside Pt. In our tests it moved some heavy elements' by next to nothing, and Bi's in Bi₂Se₃ by over half.", "The gradients are those of the magnetic state, whose order, uneven filling of the orbitals or slight distortion can give a site a gradient or an asymmetry that the structure's symmetry forbids. Where it makes a site's atoms differ, the largest is given. An NQR line leaves out the hyperfine field of that order, which would split it.", "The remaining notes are on the crystal's structure and ground state.", "r²SCAN puts the magnetic metals Cr, Fe and Co too low in energy beside many of their compounds, so one that has been made can seem unstable, most of all where that element is among its competing phases.", "r²SCAN can give a metal moments that are too large, or that the real one lacks, and can choose the wrong order."], "caution": "Some of these results are doubtful; see the notes after them.", "structure": {"cell": {"a": 5.159, "b": 3.187, "c": 12.006, "beta": 89.83}, "sites": [["Fe", "1a", 0, 0, 0], ["Fe", "2n", 0.4964, 0.5, 0.7518], ["Pt", "1c", 0, 0, 0.5], ["As", "2m", 0.1867, 0, 0.6926], ["As", "2m", 0.1948, 0, 0.1826], ["As", "2n", 0.3158, 0.5, 0.9321], ["As", "2n", 0.333, 0.5, 0.4271]], "relaxed_in": "r²SCAN", "starting_structure": "a guess, made by putting other elements into a structure that a learned potential had relaxed, and scaling its cell"}, "values": {"sites": {"Fe1": {"Vzz_1e21_V_per_m2": 4.64, "asymmetry": 0.17}, "Fe2": {"Vzz_1e21_V_per_m2": 8.0, "asymmetry": 0.88}, "Pt": {"Vzz_1e21_V_per_m2": null}, "As1": {"Vzz_1e21_V_per_m2": -10.2, "asymmetry": 0.47, "Vzz_axis": "at 44° to its shortest bond (to Fe)", "isotope": "75As", "quadrupole_coupling_size_MHz": 76.8, "highest_NQR_line_MHz": 39.8}, "As2": {"Vzz_1e21_V_per_m2": -15.5, "asymmetry": 0.17, "Vzz_axis": "at 46° to its shortest bond (to Fe)", "isotope": "75As", "quadrupole_coupling_size_MHz": 117, "highest_NQR_line_MHz": 58.6}, "As3": {"Vzz_1e21_V_per_m2": -16.9, "asymmetry": 0.06, "Vzz_axis": "at 13° to its shortest bond (to Fe)", "isotope": "75As", "quadrupole_coupling_size_MHz": 127, "highest_NQR_line_MHz": 63.4}, "As4": {"Vzz_1e21_V_per_m2": -16.1, "asymmetry": 0.47, "Vzz_axis": "towards a neighbouring Fe", "isotope": "75As", "quadrupole_coupling_size_MHz": 121, "highest_NQR_line_MHz": 62.9}}}, "ground_state": {"method": "r²SCAN", "program": "dft", "energy_above_hull_meV_per_atom": 37, "magnetic_order": "ferrimagnetic", "kind_of_order_is_decided_in_this_method": false}, "notes_on_the_results": {"notes": ["In 10²¹ V/m², Vzz comes out as +14.9 (asymmetry 0.50) at Pt. That isn't given as a value, since it's what is left of large parts that cancel, on which our codes have disagreed.", "At Fe1 and Fe2, a coarser mesh of k-points may change the gradient by up to a quarter, or by 0.04 × 10²¹ V/m² where it is small.", "Where the asymmetry is near 1, Vzz's sign and axis say little."]}, "run_times": {"this_property": ["r²SCAN single point with electric field gradients (12 atoms, 936 k-points, spin-polarised): 3.0 min on 16 vCPUs (Intel Xeon).", "r²SCAN single point with electric field gradients on a coarser k-mesh as a check (12 atoms, 420 k-points, spin-polarised): 98 s on 16 vCPUs (Intel Xeon).", "Together these used 74 vCPU-minutes."]}}